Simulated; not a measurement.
{"formula": "KAm(NH2)4", "space_group": "C2/c", "property": "effective masses", "method": {"name": "r²SCAN without spin–orbit coupling or phonons, as the bare bands' conductivity masses, averaged over each edge's carriers at 300 K", "program": "The DFT code and BoltzTraP2 26.3.1"}, "notes": ["A carrier's mass is the harmonic mean over directions.", "The distance to the next band is the least at one k-point, among the states within 0.1 eV of the edge.", "A density-of-states mass is that of one band with both spins which would hold as many carriers.", "The moments are held in their order, which a real crystal may have lost at 300 K. Another order, even of nearly the same energy, can halve or double a heavy mass.", "In reality an actinide's 5f bands are much changed by spin–orbit coupling and by correlation, which are left out, so the figures for any edge that is made of them are only a rough guide.", "Coordinates of k are in the reciprocal axes of the conventional cell.", "The remaining notes are on the crystal's structure and ground state.", "Nearly all the compounds of Am from which the hull is built are copies of like elements' compounds, so a missing competing phase is likelier than usual.", "A partly filled 5f shell has several states in r²SCAN, and a calculation can end in one that is up to 0.1 eV per atom above the lowest, with another gap and another ranking of the magnetic orders. In our tests against measurement, r²SCAN bound trivalent americium too weakly, by about 0.8 eV for each Am atom, and tetravalent by 0.4. So it can make americium divalent where it really isn't.", "The ground state's moments on americium are the spins alone, without the orbital moments that spin–orbit coupling brings. In trivalent americium, the usual kind, the orbital moment cancels the spin, so americium may really have no moment.", "r²SCAN puts the filled 5f levels of americium too high and the empty ones too low, so the real gap may be much wider than r²SCAN's.", "The ground state's two gaps alone don't show whether spin–orbit coupling has inverted the bands.", "With spin–orbit coupling a gap in r²SCAN is usually too narrow, unless the bands are inverted, so it needn't be nearer the real one than the gap without.", "r²SCAN can choose the wrong magnetic order, or give one to a crystal that really has none."], "caution": "Some of these results are doubtful; see the notes after them.", "values": {"electron_mass_mₑ": 6.7, "electron_masses_by_direction_mₑ": {"at 9° from c": 3.1, "along b": 15, "at 9° from the normal to the bc plane": 18}, "electron_density_of_states_mass_mₑ": 3.4, "effective_density_of_conduction_states_at_300_K_per_cm3": 1.6e+20, "conduction_bottom_at": "zone-boundary point k = (0, 1, 0)", "distance_to_the_next_conduction_band_of_its_spin_eV": 0.1, "distance_to_the_conduction_bottom_of_the_other_spin_eV": 0.99, "hole_mass_mₑ": 9.8, "hole_masses_by_direction_mₑ": {"at 16° from c": 4.4, "at 16° from the normal to the bc plane": 22, "along b": 33}, "hole_density_of_states_mass_mₑ": 5.2, "effective_density_of_valence_states_at_300_K_per_cm3": 3e+20, "valence_top_at": "Γ", "distance_to_the_next_valence_band_of_its_spin_eV": 0.07, "distance_to_the_valence_top_of_the_other_spin_eV": 1.75}, "structure": {"cell": {"a": 7.447, "b": 16.498, "c": 6.222, "beta": 121.92}, "sites": [["K", "4e", 0, 0.1922, 0.25], ["Am", "4e", 0, 0.433, 0.25], ["N", "8f", 0.2267, 0.4568, 0.7182], ["N", "8f", 0.2185, 0.3317, 0.2157], ["H", "8f", 0.1253, 0.0191, 0.1997], ["H", "8f", 0.1348, 0.1532, 0.7466], ["H", "8f", 0.1491, 0.3066, 0.039], ["H", "8f", 0.2321, 0.4203, 0.8545]], "relaxed_in": "r²SCAN", "starting_structure": "a guess, made by putting other elements into another crystal's structure, with its cell estimated from like compounds, by learned potentials and a fit to DFT's volumes"}, "ground_state": {"method": "r²SCAN", "program": "dft", "energy_above_hull_meV_per_atom": 8, "magnetic_order": "ferromagnetic", "kind_of_order_is_decided_in_this_method": false}, "notes_on_the_results": {"notes": ["The gap of these bands, 0.40 eV, is well under HSE06's, 2.74, so their edges may be other states than the real ones, or have other shapes.", "The remaining notes are on the crystal's structure and ground state.", "The magnetic order is undecided, since the lowest states are too close to rank with confidence.", "The gap depends on the order: in r²SCAN and on the same k-points, another state, with opposed spins and no net moment, has a gap that is 0.06 eV wider."], "on_the_method": {"known_error": "We have no test on magnets or on bands as narrow as its electrons' and holes', whose masses depend strongly on the functional, and whose real carriers often hop as small polarons."}}, "run_times": {"this_property": ["r²SCAN single point with band energies, 4 runs (28 atoms, 144 k-points, spin-polarised): from 47 s (bands at 56 k-points) to 58 s (bands at 320 k-points) on 16 vCPUs, summing to 3.5 min.", "BoltzTraP2, band interpolation and Boltzmann transport (28 atoms, 7 bands, 268 irreducible k-points): 4 s on 4 vCPUs (Intel Xeon).", "Together these used 57 vCPU-minutes."]}}